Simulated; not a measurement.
{"property": "adsorption energy", "adsorbate": "HfF4", "adsorbate_name": "hafnium tetrafluoride", "adsorbate_formula": "F4Hf", "surface": "bare monoclinic WO₃(001)", "series": ["Adsorption of compounds of Hf on bare monoclinic WO₃(001), changing the ligands", "Adsorption of HfF4 on bare oxides, changing the oxide"], "definition": "The energy of the slab with one adsorbate, less those of the relaxed clean slab and the free adsorbate, so that a negative one means binding. It has no zero-point, thermal or spin–orbit term.", "method": "Plane-wave PAW DFT in our DFT code, with a dipole correction and Gaussian smearing of 0.01 eV, extrapolated to none. r²SCAN+rVV10 relaxed the slabs at a cutoff of 570 eV with a shifted 2×2 mesh. rev-vdW-DF2, RPBE-D3, HSE06-D3 and ωB97M-V are self-consistent single points on those structures, at 510 eV (570 for ωB97M-V). D3 is the dftd3 library's, with zero damping for RPBE and Becke–Johnson damping for HSE06. VASP 6.6.1 repeated the main single points at 600 eV, from two starts of the spins and with a free moment. The free adsorbate is in a box, at Γ. Our DFT code's cutoffs are the middle of a smooth edge, and its single points have its search for lower electronic states. The slab's runs have no spin, and that with the adsorbate was tested for a magnetic state.", "slab": "The slab was cut from the bulk crystal, with 4 layers of octahedra, of which the lowest 2 are held. Half of the outer W keep their upright O. Its back is bare and relaxed. Its cell has 96 O and 32 W, and one adsorbate on one side, which is 0.92 per nm².", "search": "The learned potential PET-MAD with D3 and another learned potential proposed poses from 208 starts and 48 further moves. DFT took a few steps in 10 trials, and went on to relax 3. The search was for the whole molecule, and didn't look for its reactions, whose products may lie much lower. Starts were put in contact, so a barrier may lie between the gas and a structure here.", "known_errors": "Against 25 measured energies of small molecules on bare MgO, TiO₂ and ZnO, r²SCAN+rVV10 passed our check. It missed them by 0.12 eV on average (20% of their mean), always binding too strongly, and changes between like cases by 0.08 eV (23%). The other methods' errors in the energies were 9% in rev-vdW-DF2, 17% in RPBE-D3, 24% in HSE06-D3 and 19% in ωB97M-V. None of those adsorbates had F or Hf, so this case counts as unchecked. In 76 adsorptions of molecules on silicon and, less often, its oxide and nitride, mostly weak ones, the mean differences from our values corrected to CCSD(T) were 8% (0.05 eV) for r²SCAN+rVV10, 10% for rev-vdW-DF2, 12% for ωB97M-V, 15% for RPBE-D3 and 17% for HSE06-D3. In 70 random cases, two searches that were at least as thorough as this one differed by over 0.05 eV in five (by up to 1.2 eV, or about 50%), and in a sixth only one of them found a minimum with the molecule whole. So a lower structure is missed in a few per cent or more. In 25 cases, 1.3 to 2 times the area moved the energy by 0.02 eV on average (1%), and 0.19 at most. In 27 cases on nine crystalline faces, a slab half as thick again moved it by 0.01 eV on average (1%) and 0.08 at most, but on rutile TiO₂(110) the thickness moved it by up to 0.3 eV (12%).", "notes": ["The crystal's relaxed lattice is up to 2.5% from the measured one (Acta Cryst. B 25, 1420), and the slab's W planes lie 3 to 4% further apart than in that relaxed crystal."], "doubts": ["Some of these results are doubtful; see the notes after them."], "adsorption_energy_eV": {"r²SCAN+rVV10": -2.05, "rev-vdW-DF2": -1.35, "RPBE-D3": -0.05, "HSE06-D3": -1.1, "ωB97M-V": -1.99, "r²SCAN+rVV10 in VASP": -2.1}, "agreement": "The 5 functionals agree on the sign. They span 2.00 eV, or 98% of r²SCAN+rVV10's value.", "in_r²SCAN+rVV10": {"geometry": {"about": "A bond here is a distance within 0.4 Å of the sum of two covalent radii, or 0.3 Å with H.", "binding": "Its Hf is bonded to 3 O of the surface; 2 of its F are each bonded to 1 W of the surface.", "bonds_to_the_surface": {"adsorbate Hf (which had bonds to 4 F) to surface O (which had bonds to 1 W)": {"ang": [2.18, 2.23], "bond_index_ICOBI": [0.43, 0.37]}, "adsorbate F (which had bonds to 1 Hf) to surface W (which had bonds to 5 O)": {"ang": [2.09, 2.11], "bond_index_ICOBI": [0.36, 0.32]}, "adsorbate Hf (which had bonds to 4 F) to surface O (which had bonds to 2 W)": {"ang": [2.36], "bond_index_ICOBI": [0.27]}}, "height_of_its_lowest_F_over_the_outermost_O_ang": -0.37, "its_most_changed_bonds_free_and_adsorbed_ang": {"Hf–F": [[1.886, 2.234], [1.886, 2.157], [1.886, 1.878], [1.886, 1.892]]}, "largest_move_in_the_slab_but_for_H_ang": {"O": 0.63}, "shortest_distance_to_its_periodic_images_ang": 6.46}, "parts_of_the_energy_eV": {"straining_the_slab": 1.82, "straining_the_adsorbate": 2.99, "between_its_periodic_images_without_the_slab": 0.01, "joining_the_two_in_those_shapes": -6.87}, "rVV10's_term_within_the_whole_eV": -0.59, "bader_charges_e": {"net_on_the_adsorbate's_atoms": -0.01, "at_its_closest_bonds_before_and_after": {"surface O (which had bonds to 1 W)": [-0.79, -0.98], "adsorbate F (which had bonds to 1 Hf)": [-0.69, -0.75], "surface W (which had bonds to 5 O)": [3.13, 3.2], "adsorbate Hf (which had bonds to 4 F)": [2.78, 2.82]}}, "dipole_of_the_free_adsorbate_debye": 0.01, "shift_of_the_vacuum_level_on_adsorption_eV": 0.84, "vibrations": {"about": "Harmonic and unscaled. The slab is fixed but for atoms bonded to the adsorbate (unless 6.5 or more times as heavy as their partner), so some modes are partly the slab's. The zero-point change is with all of it fixed. The adsorbed list has only modes with over 12% of their kinetic energy on the adsorbate, so it may lack the Hf–O stretching against the surface, in which mostly the slab's lighter atom moves. Modes against the surface are rough, and those under 100 cm⁻¹ aren't listed.", "free_per_cm": [682, 663, 661, 661, 173, 173, 164, 163, 163], "adsorbed_per_cm": [670, 627, 474, 420, 398, 386, 357, 357, 338, 324, 307, 269, 254, 244, 220, 170, 128, 103], "change_of_zero_point_energy_on_adsorption_eV": 0.05}, "other_relaxed_structures": [{"binding": "Its Hf is bonded to 2 O of the surface; 2 of its F are each bonded to 1 W of the surface.", "closest_bonds": ["adsorbate Hf (which had bonds to 4 F) to surface O (which had bonds to 1 W), 2.16 Å", "adsorbate Hf (which had bonds to 4 F) to surface O (which had bonds to 1 W), 2.17 Å"], "energy_from_the_same_zero_eV": -1.93}], "structure": {"about": "In Å, from the slab's nearest atom, with z along the outward normal.", "cell_ang": [[10.416, 0.0, 0.0], [-0.042, 10.416, 0.0], [0.0, 0.0, 37.0]], "adsorbate": ["Hf 2.98 -0.45 2.69", "F 4.89 0.29 2.03", "F 0.92 -0.20 1.86", "F 2.20 0.16 4.29", "F 4.18 -1.57 3.63"], "nearest_atoms_of_the_slab": ["W 0.00 0.00 0.00", "W 5.27 -0.29 0.04", "O 2.19 -2.41 2.15", "O 2.76 1.67 2.02", "O 3.61 -1.12 0.52", "O 1.46 1.08 -0.25", "O 1.09 -1.69 -0.21", "O 4.14 1.40 -0.22", "O 6.67 0.95 0.15", "O -1.34 -1.31 0.68", "O 6.35 -1.65 0.57", "O -1.13 1.31 0.59", "W 2.42 -2.75 0.44", "O 7.45 2.35 2.40", "W 2.79 2.40 0.44", "W 7.67 2.46 0.74", "O -0.46 -0.09 -1.69", "O 4.08 -3.85 0.57", "O 5.23 -0.58 -1.69"]}}, "orbital_levels_from_the_vacuum_eV": {"about": "A thin slab's edges differ from a thick crystal's, and may be those of either face. An empty level within 1.2 eV of the vacuum is left out.", "r²SCAN+rVV10": {"clean_slab_over_the_whole_zone": {"highest_filled": -8.24, "lowest_empty": -6.9}, "free_adsorbate": {"highest_filled": -10.6, "lowest_empty": -1.22}, "clean_slab_on_the_mesh": {"highest_filled": -8.37, "lowest_empty": -6.31}, "with_the_adsorbate_on_the_mesh": {"highest_filled": -9.2, "lowest_empty": -7.16, "shares_of_those_on_the_adsorbate": [0.0, 0.0]}}, "HSE06": {"clean_slab_over_the_whole_zone": {"highest_filled": -8.99, "lowest_empty": -6.78}, "free_adsorbate": {"highest_filled": -11.78, "lowest_empty": -1.29}, "clean_slab_on_the_mesh": {"highest_filled": -9.12, "lowest_empty": -6.17}, "with_the_adsorbate_on_the_mesh": {"highest_filled": -10.0, "lowest_empty": -7.08, "shares_of_those_on_the_adsorbate": [0.0, 0.0]}}}, "notes_on_the_results": {"doubts": ["It counts as whole, but has 1 Hf–F bond stretched by over 18%, and so has gone part of the way to a reaction."]}, "runs_below": "They are those on the slab with its adsorbate, and any that ran out of memory. The references' had like inputs, and are left out with their warnings. The first steps were stopped after six on purpose, which our DFT code can call a failure.", "run_times": ["relaxations with a learned potential, and not DFT (133 atoms): 38 s on one shared H100.", "search for poses with the learned potential PET-MAD-S 1.6.0 and D3 (133 atoms): 1,402 s on 16 vCPUs (AMD EPYC).", "r²SCAN+rVV10 first steps from several poses in our DFT code, 3 runs (133 atoms): 384 to 920 s each on 8 vCPUs (AMD EPYC).", "r²SCAN+rVV10 relaxation in our DFT code, 3 runs (133 atoms): 274 to 515 s each on 8 vCPUs (Intel Xeon).", "r²SCAN+rVV10 forces at displaced structures, for vibrations, in our DFT code (133 atoms): 8,090 s on 8 vCPUs (Intel Xeon).", "r²SCAN+rVV10 single point in our DFT code, 2 runs (133 atoms): 443 to 556 s each on 16 vCPUs (Intel Xeon).", "rev-vdW-DF2 and RPBE single points in our DFT code (133 atoms): 238 s on 8 vCPUs (Intel Xeon).", "HSE06 single point in our DFT code (133 atoms): 1,041 s on 16 vCPUs (AMD EPYC).", "run in our DFT code that needed more memory: 2,221 s on 16 vCPUs (AMD EPYC).", "ωB97M-V single point in our DFT code (133 atoms): 1,791 s on 32 vCPUs (AMD EPYC)."]}